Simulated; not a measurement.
{"series": "Wet etching by water, with 3 further water molecules: Si(OH)₃ bound to another Si through O", "what_changes": "the group that leaves", "about": "These values are gathered from the members' own records, and the series may have further members that aren't given here. A pair of members is compared in the methods that have both. The methods disagree on it if two put it in opposite orders, each by more than any stated margin, and it's otherwise too close to tell if one is within that margin. Signs are counted likewise. A percentage is null where the mean size is within the margin. Agreement between methods doesn't show that they're right.", "quantities": [{"quantity": "the free-energy barrier at 25 °C, in kJ/mol, as the largest rise from the separate reactants, their complex or an intermediate", "methods_and_checks": ["Each cluster is a free molecule, whose name gives the bond that breaks after a dash, or as atoms 1 and 2 of its SMILES, and one step's rate isn't a film's etch rate. The functionals' values are def2-TZVPD single points by PySCF 2.15.1, in SMD water unless another continuum is named, on B3LYP-D4's structures, which a learned potential proposed, and with B3LYP-D4's vibrations. Any CCSD(T) is Psi4 1.11's DLPNO, with MP2's correction to the basis limit and ωB97M-V's solvation. The separate reactants are the cluster alone, and the etchant with its waters, each at 1 mol/L but for water, which is pure. Every method's barrier is along the path whose top is the lowest found by ωB97M-V, though it may start from a minimum beside that path, and every method's highest free energy is on that same path, which needn't be the lowest by the other methods. These calculations missed their check against measurements. ωB97M-V's barriers are 13 kJ/mol (17%) off on average for molecules in water, and order 49 of 53 clearly different pairs rightly, but its differences are about as far off as the measured ones are large. Against films' etch rates it's 27 kJ/mol (30%) off for Si, Ge and their compounds, and 44 (54%) too low for metals' oxides. It orders only 24 of 35 clear pairs of films rightly, and wrongly makes nitride faster than silica in dilute HF, and Ge slower than Si in H₂O₂."], "members": [{"member": "Si(OH)₃–OSiH₃", "note": "Associative.", "ωB97M-V": 85.5, "PBE0-D3(BJ)": 79.7, "r²SCAN-D4": 72.7, "LC-ωPBE-D3(BJ)": 84.4, "CCSD(T)": 95.3, "ωB97M-V in C-PCM": 92.6}, {"member": "Si(OH)₃–OSi(CH₃)₃", "note": "Associative.", "ωB97M-V": 99.0, "PBE0-D3(BJ)": 93.9, "r²SCAN-D4": 85.1, "LC-ωPBE-D3(BJ)": 98.4, "ωB97M-V in C-PCM": 107.3}, {"member": "Si(OH)₃–OSi(NH₂)₃", "note": "Associative.", "ωB97M-V": 77.2, "PBE0-D3(BJ)": 75.3, "r²SCAN-D4": 67.9, "LC-ωPBE-D3(BJ)": 71.9, "ωB97M-V in C-PCM": 83.5}, {"member": "Si(OH)₃–OSi(OH)₃", "note": "Associative.", "ωB97M-V": 82.0, "PBE0-D3(BJ)": 79.7, "r²SCAN-D4": 75.2, "LC-ωPBE-D3(BJ)": 78.9, "CCSD(T)": 92.7, "ωB97M-V in C-PCM": 86.3}, {"member": "Si(OH)₃–OSi(OSiH₃)₃", "note": "Associative.", "ωB97M-V": 77.1, "PBE0-D3(BJ)": 78.3, "r²SCAN-D4": 71.6, "LC-ωPBE-D3(BJ)": 77.0, "ωB97M-V in C-PCM": 85.4}, {"member": "Si(OH)₃–OSi(OH)₂F", "note": "Associative.", "ωB97M-V": 76.0, "PBE0-D3(BJ)": 78.2, "r²SCAN-D4": 73.0, "LC-ωPBE-D3(BJ)": 73.4, "ωB97M-V in C-PCM": 86.8}, {"member": "Si(OH)₃–OSi(OH)F₂", "note": "Associative.", "ωB97M-V": 67.9, "PBE0-D3(BJ)": 72.2, "r²SCAN-D4": 64.7, "LC-ωPBE-D3(BJ)": 67.7, "ωB97M-V in C-PCM": 76.1}, {"member": "Si(OH)₃–OSiF₃", "note": "Associative.", "ωB97M-V": 73.5, "PBE0-D3(BJ)": 73.1, "r²SCAN-D4": 64.8, "LC-ωPBE-D3(BJ)": 76.5, "ωB97M-V in C-PCM": 81.8}], "agreement": {"margin": 4.0, "all methods": {"on_each_member's_sign": {"agree": 8, "disagree": 0}, "on_each_pair's_order": {"agree": 13, "disagree": 0, "too_close_to_tell": 15}}, "PBE0-D3(BJ) against ωB97M-V": {"on_each_member's_sign": {"agree": 8, "disagree": 0}, "on_each_pair's_order": {"agree": 15, "disagree": 0, "too_close_to_tell": 13}, "mean_difference": -0.975, "mean_absolute_difference_as_percent_of_the_mean_size": 3.6, "mean_absolute_difference_in_changes_between_members_as_percent_of_their_mean_size": 40.3}, "r²SCAN-D4 against ωB97M-V": {"on_each_member's_sign": {"agree": 8, "disagree": 0}, "on_each_pair's_order": {"agree": 15, "disagree": 0, "too_close_to_tell": 13}, "mean_difference": -7.9, "mean_absolute_difference_as_percent_of_the_mean_size": 9.9, "mean_absolute_difference_in_changes_between_members_as_percent_of_their_mean_size": 46.5}, "LC-ωPBE-D3(BJ) against ωB97M-V": {"on_each_member's_sign": {"agree": 8, "disagree": 0}, "on_each_pair's_order": {"agree": 19, "disagree": 0, "too_close_to_tell": 9}, "mean_difference": -1.25, "mean_absolute_difference_as_percent_of_the_mean_size": 2.5, "mean_absolute_difference_in_changes_between_members_as_percent_of_their_mean_size": 27.3}, "ωB97M-V in C-PCM against ωB97M-V": {"on_each_member's_sign": {"agree": 8, "disagree": 0}, "on_each_pair's_order": {"agree": 18, "disagree": 0, "too_close_to_tell": 10}, "mean_difference": 7.7, "mean_absolute_difference_as_percent_of_the_mean_size": 9.7, "mean_absolute_difference_in_changes_between_members_as_percent_of_their_mean_size": 20.0}, "CCSD(T) against ωB97M-V": {"on_each_member's_sign": {"agree": 2, "disagree": 0}, "on_each_pair's_order": {"agree": 0, "disagree": 0, "too_close_to_tell": 1}, "mean_difference": 10.2, "mean_absolute_difference_as_percent_of_the_mean_size": 12.2, "mean_absolute_difference_in_changes_between_members_as_percent_of_their_mean_size": null}}}, {"quantity": "the path's highest free energy above the separate reactants at 25 °C, in kJ/mol", "methods_and_checks": ["Each cluster is a free molecule, whose name gives the bond that breaks after a dash, or as atoms 1 and 2 of its SMILES, and one step's rate isn't a film's etch rate. The functionals' values are def2-TZVPD single points by PySCF 2.15.1, in SMD water unless another continuum is named, on B3LYP-D4's structures, which a learned potential proposed, and with B3LYP-D4's vibrations. Any CCSD(T) is Psi4 1.11's DLPNO, with MP2's correction to the basis limit and ωB97M-V's solvation. The separate reactants are the cluster alone, and the etchant with its waters, each at 1 mol/L but for water, which is pure. Every method's barrier is along the path whose top is the lowest found by ωB97M-V, though it may start from a minimum beside that path, and every method's highest free energy is on that same path, which needn't be the lowest by the other methods. These calculations missed their check against measurements. ωB97M-V's barriers are 13 kJ/mol (17%) off on average for molecules in water, and order 49 of 53 clearly different pairs rightly, but its differences are about as far off as the measured ones are large. Against films' etch rates it's 27 kJ/mol (30%) off for Si, Ge and their compounds, and 44 (54%) too low for metals' oxides. It orders only 24 of 35 clear pairs of films rightly, and wrongly makes nitride faster than silica in dilute HF, and Ge slower than Si in H₂O₂."], "members": [{"member": "Si(OH)₃–OSiH₃", "ωB97M-V": 85.5, "PBE0-D3(BJ)": 79.7, "r²SCAN-D4": 72.7, "LC-ωPBE-D3(BJ)": 84.4, "CCSD(T)": 95.3, "ωB97M-V in C-PCM": 92.6}, {"member": "Si(OH)₃–OSi(CH₃)₃", "ωB97M-V": 99.0, "PBE0-D3(BJ)": 93.9, "r²SCAN-D4": 85.1, "LC-ωPBE-D3(BJ)": 98.4, "ωB97M-V in C-PCM": 107.3}, {"member": "Si(OH)₃–OSi(NH₂)₃", "ωB97M-V": 77.2, "PBE0-D3(BJ)": 67.4, "r²SCAN-D4": 58.9, "LC-ωPBE-D3(BJ)": 71.9, "ωB97M-V in C-PCM": 83.5}, {"member": "Si(OH)₃–OSi(OH)₃", "ωB97M-V": 82.0, "PBE0-D3(BJ)": 72.5, "r²SCAN-D4": 66.1, "LC-ωPBE-D3(BJ)": 78.9, "CCSD(T)": 92.7, "ωB97M-V in C-PCM": 84.5}, {"member": "Si(OH)₃–OSi(OSiH₃)₃", "ωB97M-V": 77.1, "PBE0-D3(BJ)": 78.3, "r²SCAN-D4": 71.6, "LC-ωPBE-D3(BJ)": 77.0, "ωB97M-V in C-PCM": 85.4}, {"member": "Si(OH)₃–OSi(OH)₂F", "ωB97M-V": 75.7, "PBE0-D3(BJ)": 70.0, "r²SCAN-D4": 63.2, "LC-ωPBE-D3(BJ)": 73.4, "ωB97M-V in C-PCM": 85.4}, {"member": "Si(OH)₃–OSi(OH)F₂", "ωB97M-V": 67.9, "PBE0-D3(BJ)": 64.7, "r²SCAN-D4": 55.7, "LC-ωPBE-D3(BJ)": 67.7, "ωB97M-V in C-PCM": 76.1}, {"member": "Si(OH)₃–OSiF₃", "ωB97M-V": 73.5, "PBE0-D3(BJ)": 73.1, "r²SCAN-D4": 64.8, "LC-ωPBE-D3(BJ)": 76.5, "ωB97M-V in C-PCM": 81.8}], "agreement": {"margin": 4.0, "all methods": {"on_each_member's_sign": {"agree": 8, "disagree": 0}, "on_each_pair's_order": {"agree": 15, "disagree": 1, "too_close_to_tell": 12}}, "PBE0-D3(BJ) against ωB97M-V": {"on_each_member's_sign": {"agree": 8, "disagree": 0}, "on_each_pair's_order": {"agree": 16, "disagree": 1, "too_close_to_tell": 11}, "mean_difference": -4.79, "mean_absolute_difference_as_percent_of_the_mean_size": 6.4, "mean_absolute_difference_in_changes_between_members_as_percent_of_their_mean_size": 44.1}, "r²SCAN-D4 against ωB97M-V": {"on_each_member's_sign": {"agree": 8, "disagree": 0}, "on_each_pair's_order": {"agree": 16, "disagree": 1, "too_close_to_tell": 11}, "mean_difference": -12.5, "mean_absolute_difference_as_percent_of_the_mean_size": 15.6, "mean_absolute_difference_in_changes_between_members_as_percent_of_their_mean_size": 44.2}, "LC-ωPBE-D3(BJ) against ωB97M-V": {"on_each_member's_sign": {"agree": 8, "disagree": 0}, "on_each_pair's_order": {"agree": 19, "disagree": 0, "too_close_to_tell": 9}, "mean_difference": -1.21, "mean_absolute_difference_as_percent_of_the_mean_size": 2.5, "mean_absolute_difference_in_changes_between_members_as_percent_of_their_mean_size": 26.9}, "ωB97M-V in C-PCM against ωB97M-V": {"on_each_member's_sign": {"agree": 8, "disagree": 0}, "on_each_pair's_order": {"agree": 17, "disagree": 0, "too_close_to_tell": 11}, "mean_difference": 7.34, "mean_absolute_difference_as_percent_of_the_mean_size": 9.2, "mean_absolute_difference_in_changes_between_members_as_percent_of_their_mean_size": 21.6}, "CCSD(T) against ωB97M-V": {"on_each_member's_sign": {"agree": 2, "disagree": 0}, "on_each_pair's_order": {"agree": 0, "disagree": 0, "too_close_to_tell": 1}, "mean_difference": 10.2, "mean_absolute_difference_as_percent_of_the_mean_size": 12.2, "mean_absolute_difference_in_changes_between_members_as_percent_of_their_mean_size": null}}}, {"quantity": "the free energy of the whole reaction with the neutral reagent, between separate molecules with no explicit water at 25 °C, in kJ/mol", "methods_and_checks": ["Each cluster is a free molecule, whose name gives the bond that breaks after a dash, or as atoms 1 and 2 of its SMILES, and one step's rate isn't a film's etch rate. The functionals' values are def2-TZVPD single points by PySCF 2.15.1, in SMD water unless another continuum is named, on B3LYP-D4's structures, which a learned potential proposed, and with B3LYP-D4's vibrations. Any CCSD(T) is Psi4 1.11's DLPNO, with MP2's correction to the basis limit and ωB97M-V's solvation. The separate reactants are the cluster alone, and the etchant with its waters, each at 1 mol/L but for water, which is pure.", "Against eight measured equilibria, ωB97M-V's net reactions are 28 kJ/mol (109%) too favourable for the four in which HF replaces a borate's OH, and 6 (47%) off on average for the rest."], "members": [{"member": "Si(OH)₃–OSiH₃", "ωB97M-V": 4.7, "PBE0-D3(BJ)": 5.0, "r²SCAN-D4": 3.9, "LC-ωPBE-D3(BJ)": 6.6, "CCSD(T)": 7.1, "ωB97M-V in C-PCM": 5.4}, {"member": "Si(OH)₃–OSi(CH₃)₃", "ωB97M-V": 5.7, "PBE0-D3(BJ)": 6.3, "r²SCAN-D4": 4.5, "LC-ωPBE-D3(BJ)": 8.5, "CCSD(T)": 6.8, "ωB97M-V in C-PCM": 5.8}, {"member": "Si(OH)₃–OSi(NH₂)₃", "ωB97M-V": 6.0, "PBE0-D3(BJ)": 9.6, "r²SCAN-D4": 7.6, "LC-ωPBE-D3(BJ)": 9.6, "CCSD(T)": 6.3, "ωB97M-V in C-PCM": 5.4}, {"member": "Si(OH)₃–OSi(OH)₃", "ωB97M-V": 0.0, "PBE0-D3(BJ)": 0.2, "r²SCAN-D4": -0.7, "LC-ωPBE-D3(BJ)": 1.8, "CCSD(T)": 1.7, "ωB97M-V in C-PCM": 1.0}, {"member": "Si(OH)₃–OSi(OSiH₃)₃", "ωB97M-V": 4.6, "PBE0-D3(BJ)": 4.4, "r²SCAN-D4": 3.6, "LC-ωPBE-D3(BJ)": 7.8, "CCSD(T)": 3.6, "ωB97M-V in C-PCM": 3.4}, {"member": "Si(OH)₃–OSi(OH)₂F", "ωB97M-V": 1.9, "PBE0-D3(BJ)": 2.2, "r²SCAN-D4": 1.5, "LC-ωPBE-D3(BJ)": 3.6, "CCSD(T)": 3.9, "ωB97M-V in C-PCM": 2.9}, {"member": "Si(OH)₃–OSi(OH)F₂", "ωB97M-V": -2.6, "PBE0-D3(BJ)": -2.1, "r²SCAN-D4": -2.9, "LC-ωPBE-D3(BJ)": -0.9, "CCSD(T)": -0.2, "ωB97M-V in C-PCM": -1.6}, {"member": "Si(OH)₃–OSiF₃", "ωB97M-V": -0.7, "PBE0-D3(BJ)": -0.2, "r²SCAN-D4": -0.9, "LC-ωPBE-D3(BJ)": 1.0, "CCSD(T)": 1.4, "ωB97M-V in C-PCM": 0.6}], "agreement": {"margin": 4.0, "all methods": {"on_each_member's_sign": {"agree": 2, "disagree": 0, "too_close_to_tell": 6}, "on_each_pair's_order": {"agree": 10, "disagree": 0, "too_close_to_tell": 18}}, "PBE0-D3(BJ) against ωB97M-V": {"on_each_member's_sign": {"agree": 4, "disagree": 0, "too_close_to_tell": 4}, "on_each_pair's_order": {"agree": 14, "disagree": 0, "too_close_to_tell": 14}, "mean_difference": 0.725, "mean_absolute_difference_as_percent_of_the_mean_size": null, "mean_absolute_difference_in_changes_between_members_as_percent_of_their_mean_size": null}, "r²SCAN-D4 against ωB97M-V": {"on_each_member's_sign": {"agree": 2, "disagree": 0, "too_close_to_tell": 6}, "on_each_pair's_order": {"agree": 14, "disagree": 0, "too_close_to_tell": 14}, "mean_difference": -0.375, "mean_absolute_difference_as_percent_of_the_mean_size": null, "mean_absolute_difference_in_changes_between_members_as_percent_of_their_mean_size": null}, "LC-ωPBE-D3(BJ) against ωB97M-V": {"on_each_member's_sign": {"agree": 4, "disagree": 0, "too_close_to_tell": 4}, "on_each_pair's_order": {"agree": 14, "disagree": 0, "too_close_to_tell": 14}, "mean_difference": 2.3, "mean_absolute_difference_as_percent_of_the_mean_size": null, "mean_absolute_difference_in_changes_between_members_as_percent_of_their_mean_size": null}, "CCSD(T) against ωB97M-V": {"on_each_member's_sign": {"agree": 3, "disagree": 0, "too_close_to_tell": 5}, "on_each_pair's_order": {"agree": 10, "disagree": 0, "too_close_to_tell": 18}, "mean_difference": 1.37, "mean_absolute_difference_as_percent_of_the_mean_size": null, "mean_absolute_difference_in_changes_between_members_as_percent_of_their_mean_size": null}, "ωB97M-V in C-PCM against ωB97M-V": {"on_each_member's_sign": {"agree": 3, "disagree": 0, "too_close_to_tell": 5}, "on_each_pair's_order": {"agree": 11, "disagree": 0, "too_close_to_tell": 17}, "mean_difference": 0.413, "mean_absolute_difference_as_percent_of_the_mean_size": null, "mean_absolute_difference_in_changes_between_members_as_percent_of_their_mean_size": null}}}]}